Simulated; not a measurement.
{"formula": "TlYCdCl6", "space_group": "P-31c", "property": "spin–orbit splittings at the band edges", "method": {"name": "r²SCAN with spin–orbit coupling", "program": "dft", "known_error": "In our tests on 11 semiconductors with no atom heavier than tellurium, r²SCAN's split-off energies were typically 5% under the measured ones (in Carrier and Wei, arXiv:cond-mat/0403409), while its gaps are usually too narrow, and its spin splittings have had only one test against measurement (Sakano et al., arXiv:1205.3005)."}, "notes": ["The bands, and so the gap, were made self-consistent with spin–orbit coupling, with no atom moved.", "The crystal has an inversion, which with time reversal keeps every level twofold, so no band's spins are split.", "The remaining notes are on the crystal's structure and ground state.", "The gap of a halide in r²SCAN+rVV10 is typically 25 to 35% too narrow, by our tests."], "values": {"r²SCAN_gap_without_the_coupling_eV": 4.04, "r²SCAN_gap_with_the_coupling_eV": 3.99, "valence_top_at": "Γ", "conduction_bottom_at": "Γ", "valence_spin_splitting_meV": 0, "valence_spin_splitting_coefficient_α_eV_Å": 0, "conduction_spin_splitting_meV": 0, "conduction_spin_splitting_coefficient_α_eV_Å": 0}, "structure": {"cell": {"a": 6.872, "c": 13.321}, "sites": [["Tl", "2b", 0, 0, 0], ["Y", "2c", "1/3", "2/3", 0.25], ["Cd", "2d", "2/3", "1/3", 0.25], ["Cl", "12i", -0.0012, 0.3755, 0.1361]], "relaxed_in": "r²SCAN+rVV10", "starting_structure": "a calculated one from the Alexandria database"}, "ground_state": {"method": "r²SCAN+rVV10", "program": "dft", "energy_above_hull_meV_per_atom": 38, "magnetic_order": "none"}, "notes_on_the_results": {"notes": ["Without the coupling, neither edge is a threefold level that lies clear of the other bands, so no split-off energy is given."]}, "run_times": {"this_property": ["r²SCAN single point, 2 runs (18 atoms): 16 s (32 k-points) and 21 s (75 k-points) on 4 vCPUs (Intel Xeon).", "r²SCAN single point with band energies (18 atoms, 32 k-points, bands at 24 k-points): 10 s on 16 vCPUs (Intel Xeon).", "r²SCAN single point with band energies (18 atoms, 32 k-points, bands at 9 k-points): 21 s on 4 vCPUs (Intel Xeon).", "r²SCAN+SOC single point with band energies (18 atoms, 32 k-points, with a search for the band edges over many further k-points): 25 s on 16 vCPUs (Intel Xeon).", "Together these used 13 vCPU-minutes."]}}